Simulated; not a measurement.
{"formula": "La3CoAlS7", "space_group": "P6_3", "property": "vacancy", "of": {"defect": "La vacancy", "charge": 0}, "method": {"name": "r²SCAN supercell, relaxed in a fixed cell", "program": "dft", "known_error": "In 25 pure metals the vacancy's energy was 0.3 eV from the measured one on average and up to 1.1 eV off, and five vacancies other than O's in compounds with a gap were 0.2 to 1.1 eV too low; no alloy or metallic compound was checked, and of magnetic compounds only two oxides, whose O vacancies were 0.3 and 0.9 eV too high."}, "notes": ["Only the neutral defect was calculated, though in a crystal with a gap a charged one may cost less.", "The remaining notes are on the crystal's structure and ground state.", "r²SCAN can choose the wrong magnetic order, or give one to a crystal that really has none."], "caution": "The crystal's structure or ground state is in some doubt; see the notes after the results.", "values": {"formation_energy_with_its_atom_put_in_its_element_eV": null, "element_as": null, "change_of_net_moment_muB": null}, "structure": {"cell": {"a": 10.153, "c": 6.127}, "sites": [["La", "6c", 0.1438, 0.3742, 0], ["Co", "2a", 0, 0, 0.292], ["Al", "2b", "1/3", "2/3", 0.4225], ["S", "2b", "1/3", "2/3", 0.7845], ["S", "6c", 0.0891, 0.2271, 0.5612], ["S", "6c", 0.1003, 0.5792, 0.2786]], "relaxed_in": "r²SCAN", "starting_structure": "a calculated one from the Materials Project"}, "ground_state": {"method": "r²SCAN", "program": "dft", "energy_above_hull_meV_per_atom": 7, "magnetic_order": "antiferromagnetic"}, "notes_on_the_results": {"notes": ["Its energy isn't settled. With the atom put back, the supercell doesn't return to the crystal's state, but stays 0.35 eV above it. It changes the moments of atoms over 5.0 Å away by up to 2.5 μB, so the supercell has left the crystal's magnetic state. In a supercell of 96 atoms that repeats every 10.2 Å, the calculation gave 7.98 eV for the vacancy on La, against double hcp La (space group P6_3/mmc). Relaxed again without the vacancy, the supercell stays 0.35 eV above the undistorted crystal, so the vacancy is set against the undistorted one, with only 0.05 eV taken off for that. The cell's net moment changed by 3.00 μB. A lone vacancy's energy in this crystal may be very different, so nothing here counts as a value. A learned potential (PET-OMat) gave DFT its first guess. 16 further starting structures for DFT had a new bond between two of the vacancy's anions, or one anion moved into the empty site. Those gave no clearly lower form.", "The remaining notes are on the crystal's structure and ground state.", "In its magnetic order, a distortion shifts atoms by up to 0.04 Å, which is averaged out in the structure that is given.", "Without a U, the gap in r²SCAN of a compound with moments on an open d shell can be several times too narrow."]}, "run_times": {"this_property": ["The learned potential PET-OMat, relaxations of a supercell with a vacancy (95 atoms, 2 defect positions): 1.9 min on 16 vCPUs (Intel Xeon).", "r²SCAN relaxation in a fixed cell, 21 runs (9 k-points, spin-polarised): from 9.2 min (96 atoms, 8 steps) to 23 min (95 atoms, 30 steps) on 16 vCPUs, summing to 5.5 h.", "r²SCAN single point, 8 runs (spin-polarised): from 23 s (48 atoms, 18 k-points) to 12 min (96 atoms, 32 k-points) on 16 vCPUs (AMD EPYC), summing to 47 min.", "Together these used 101 vCPU-hours.", "Its runs, timed or not, include those on the perfect crystal, but not any shared ones behind its element's energy."]}}